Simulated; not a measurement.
{"formula": "Fe2Ni3Zn", "space_group": "P4/mmm", "property": "magnetic ground state among collinear orders", "method": {"name": "r²SCAN", "program": "dft", "known_error": "On metals of V to Ni other than oxides and halides in our tests, it told rightly whether a magnet has a net moment or is an antiferromagnet in 82 of 96, made strong magnets' net moments 14% too large on average, and gave moments to 13 of 22 that have no magnetic order. Its competing phases and elements may have used any of our builds. Put on one zero, their energies agreed within 0.13 meV per atom in nine of ten, but about one magnetic run in fifty ended in another state."}, "notes": ["The moments are spins alone, and a site's is that within a sphere whose radius is about 0.4 of its atom's shortest bond.", "A label such as Ni1 counts that element's sites, in the structure's order.", "Moments that are too large can reverse the polarisation's sign, as they do in iron.", "r²SCAN puts the magnetic metals Cr, Fe and Co too low in energy beside many of their compounds, so one that has been made can seem unstable, most of all where that element is among its competing phases.", "In our tests r²SCAN made most magnetic metals' net moments too large, a few by over half. A weak moment can be several times too large, and even a large one may not be real."], "caution": "Some of these results are doubtful; see the notes after them.", "structure": {"cell": {"a": 2.557, "c": 10.387}, "sites": [["Fe", "2g", 0, 0, 0.1666], ["Ni", "1c", 0.5, 0.5, 0], ["Ni", "2h", 0.5, 0.5, 0.3317], ["Zn", "1b", 0, 0, 0.5]], "relaxed_in": "r²SCAN", "starting_structure": "a calculated one from the Alexandria database"}, "values": {"magnetic_order": "ferromagnetic", "kind_of_order_is_decided_in_this_method": true, "net_moment_μB_per_formula_unit": 7.31, "magnetisation_T": 1.25, "site_moments_μB": {"Fe": 3.0, "Ni1": 0.82, "Ni2": 0.46, "Zn": -0.03}, "spin_polarisation_at_fermi_level_percent": -41, "list_of_orders": [{"order": "parallel spins", "energy_meV_per_magnetic_atom": 0}, {"order": "spins opposed in none of the Fe–Fe pairs at 2.56 Å, none at 3.46 Å and all at 6.93 Å", "energy_meV_per_magnetic_atom": 5.7}, {"order": "spins opposed in none of the Fe–Fe pairs at 2.56 Å, all at 3.46 Å and none at 6.93 Å", "energy_meV_per_magnetic_atom": 97}, {"order": "spins opposed in none of the Fe–Fe pairs at 2.56 Å, all at 3.46 Å and all at 6.93 Å", "energy_meV_per_magnetic_atom": 105}, {"order": "spins opposed in all of the Fe–Fe pairs at 2.56 Å, all at 3.46 Å and all at 6.93 Å", "energy_meV_per_magnetic_atom": 199}]}, "ground_state": {"method": "r²SCAN", "program": "dft", "energy_above_hull_meV_per_atom": 19}, "notes_on_the_results": {"notes": ["By their coarse meshes of k-points, the list's energies can be several meV off.", "The polarisation is averaged over about 0.1 eV, and is negative since it favours the minority spin.", "This is the lowest state found from 15 collinear starts. The list's distances and energies, per magnetic atom, are from rougher runs with fewer k-points, on the structure relaxed from parallel spins. With the two compared states relaxed and with the full k-points, the best other state lies 4.5 meV per magnetic atom higher. The list leaves out further states, from +123 up. The atoms that count as magnetic here are all of the Fe and 1/3 of the Ni."]}}